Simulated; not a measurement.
{"formula": "Ti3RhN", "space_group": "Cmcm", "property": "vacancy", "of": {"defect": "Ti vacancy", "site": ["Ti", "4c", 0, 0.0487, 0.25], "charge": 0}, "method": {"name": "r²SCAN supercell, relaxed in a fixed cell", "program": "dft", "known_error": "In 25 pure metals the vacancy's energy was 0.3 eV from the measured one on average and up to 1.1 eV off; no alloy or metallic compound was checked, and of magnetic compounds only two oxides, whose O vacancies were 0.3 and 0.9 eV too high."}, "notes": ["It is in a supercell of 80 atoms that repeats every 10.1 Å.", "In the compound the chemical potential of Ti is at most its element's, and wherever it is lower, the vacancy costs less by as much.", "An element's sites are numbered in the order in which the structure lists them."], "values": {"formation_energy_with_its_atom_put_in_its_element_eV": 3.73, "the_same_with_no_atom_moved_eV": 4.16, "element_as": "ω-Ti (space group P6/mmm, lower in r²SCAN than its usual form)", "change_of_net_moment_muB": 0.0}, "structure": {"cell": {"a": 2.981, "b": 10.951, "c": 8.192}, "sites": [["Ti", "4c", 0, 0.0487, 0.25], ["Ti", "8f", 0, 0.3745, 0.0544], ["Rh", "4c", 0, 0.7446, 0.25], ["N", "4a", 0, 0, 0]], "relaxed_in": "r²SCAN", "starting_structure": "a calculated one from the Alexandria database"}, "ground_state": {"method": "r²SCAN", "program": "dft", "energy_above_hull_meV_per_atom": 0, "magnetic_order": "none"}, "notes_on_the_results": {"notes": ["Of the sites that DFT relaxed, the cheapest is Ti1.", "Relaxing moves the nearest atoms: 2 N by 0.12 Å outwards.", "A learned potential (PET-OMat) gave DFT its first guesses, and found no other low minimum by pushing the atoms around this vacancy. Also relaxed: Ti2, 0.03 eV higher (its largest move is N's 0.09 Å)."]}, "run_times": {"this_property": ["The learned potential PET-OMat, relaxations of a supercell with a vacancy (79 atoms, 2 defect positions): 32 s on 16 vCPUs (Intel Xeon).", "r²SCAN relaxation in a fixed cell, 3 runs (16 k-points, 5 steps): from 49 s (80 atoms) to 1.7 min (79 atoms) on 16 vCPUs (Intel Xeon), summing to 3.6 min.", "r²SCAN single point, 9 runs: from 42 s (79 atoms, 16 k-points) to 5.8 min (79 atoms, 144 k-points) on 16 vCPUs (Intel Xeon), summing to 21 min.", "r²SCAN single point (10 atoms, 128 k-points): 33 s on 4 vCPUs (Intel Xeon).", "Together these used 6.7 vCPU-hours.", "Its runs, timed or not, include those on the perfect crystal, but not any shared ones behind its element's energy."]}}